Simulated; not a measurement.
{"formula": "SnGe2Se3", "space_group": "P3m1", "property": "relaxed structure and formation energy", "method": {"name": "r²SCAN+rVV10", "program": "dft", "known_error": "On compounds with a large volume per atom in our tests, it missed measured formation enthalpies by 0.06 eV per atom and volumes by 1.7% on average. Its competing phases and elements may have used any of our builds. Put on one zero, their energies agreed within 0.13 meV per atom in nine of ten, but about one magnetic run in fifty ended in another state."}, "notes": ["A learned potential took the relaxation's first steps, and DFT finished it. No distortion of lower symmetry was looked for, except any that an order of spins or orbitals brings, so the crystal may be unstable against one.", "The values with spin–orbit coupling rest on a further run, with no atom moved. All the others leave it out.", "The hull is built from a list of measured and predicted phases of these elements, in the same method. Most of those were relaxed by a learned potential and then loosely by DFT, which in a few left the potential's cell as it was.", "A label such as Ge1 counts that element's sites, in the structure's order.", "The formation energy is relative to grey Sn, diamond Ge and trigonal Se.", "Our list of phases has no other structure of this formula, so none was compared."], "caution": "Some of these results are doubtful; see the notes after them.", "values": {"formation_energy_eV_per_atom": -0.258, "energy_above_hull_meV_per_atom": 63, "cohesive_energy_eV_per_atom": 3.54, "band_gap_eV": 0.36, "gap_is_direct": false, "least_direct_gap_eV": 0.39, "density_g_per_cm3": 5.71, "volume_Å3_per_atom": 24.28, "magnetic_order": "none", "formation_energy_with_spin_orbit_eV_per_atom": -0.254, "band_gap_with_spin_orbit_eV": 0.27, "least_direct_gap_with_spin_orbit_eV": 0.34, "dimensions_of_bonding": 3, "is_polar": true, "nearest_neighbours_Å": {"Ge–Se": 2.67, "Sn–Se": 2.8}, "neighbours": {"Sn": "6 Se (3 at 2.80 and 3 at 3.23 Å)", "Ge1": "6 Se (3 at 2.67 and 3 at 3.05 Å)", "Ge2": "6 Se (3 at 2.67 and 3 at 3.06 Å)", "Se1": "6 Ge (3 at 2.67 and 3 at 3.05 Å)", "Se2": "3 Sn at 2.80 Å and 3 Ge at 3.06 Å", "Se3": "3 Ge at 2.67 Å and 3 Sn at 3.23 Å"}, "lowest_mixture_of_other_formulas": [{"formula": "GeSe", "space_group": "R-3m", "share_of_atoms": 0.667, "formation_energy_eV_per_atom": -0.242, "structure_is_from": "Alexandria"}, {"formula": "SnSe", "space_group": "Pnma", "share_of_atoms": 0.333, "formation_energy_eV_per_atom": -0.478, "structure_is_from": "the Materials Project"}], "energy_above_that_mixture_meV_per_atom": 63}, "structure": {"cell": {"a": 4.005, "c": 10.487}, "sites": [["Sn", "1a", 0, 0, 0], ["Ge", "1b", "1/3", "2/3", 0.3425], ["Ge", "1c", "2/3", "1/3", 0.659], ["Se", "1a", 0, 0, 0.5326], ["Se", "1b", "1/3", "2/3", 0.8497], ["Se", "1c", "2/3", "1/3", 0.2155]], "relaxed_in": "r²SCAN+rVV10", "before_relaxation": {"source": "a calculated one from the Open Quantum Materials Database", "space_group": "P3m1", "cell": {"a": 4.07, "c": 10.473}, "sites": [["Sn", "1a", 0, 0, 0], ["Ge", "1b", "1/3", "2/3", 0.3391], ["Ge", "1c", "2/3", "1/3", 0.6575], ["Se", "1a", 0, 0, 0.5281], ["Se", "1b", "1/3", "2/3", 0.8446], ["Se", "1c", "2/3", "1/3", 0.2089]]}}, "notes_on_the_results": {"notes": ["With a gap as narrow as this crystal's, r²SCAN+rVV10 can put the wrong valley lowest, as it does in Ge.", "Through its 6 Se, Sn shares edges with 6 Sn and 6 Ge, and corners with 6 Ge. Through its 6 Se, each Ge shares edges with 3 Sn and 9 Ge, and corners with 3 Sn and 3 Ge (Ge–Se–Ge 169°).", "The strongest bonds, judged by their lengths, form layers, but the longer bonds between those, of which the shortest is Sn–Se at 3.23 Å, add up to enough for the network to count as three-dimensional. They wouldn't if all were about 0.1 Å longer, so calling it three-dimensional says little about how firmly the layers hold.", "The GeSe in the mixture lies 29 meV per atom below a measured form, which is in space group Pnma (COD 1528768).", "No moments survive from a start with parallel spins.", "The band gap is indirect, from a point near k = (0, 0.09, 0.13) to a point near k = (0.48, 0.03, 0.49). The least direct gap lies at L. Here k is in the reciprocal axes of the conventional cell.", "In r²SCAN+rVV10, a gap as narrow as this crystal's is often half the real one, or less."]}, "run_times": {"relaxation_and_ground_state": ["The learned potential PET-MAD, first guess at the structure, which DFT may not use (6 atoms): 14 s on 4 vCPUs (AMD EPYC).", "r²SCAN+rVV10 single point, 2 runs (6 atoms, 72 k-points): 7 s and 14 s (spin-polarised) on 4 vCPUs (AMD EPYC).", "r²SCAN+rVV10 relaxation, 3 runs (6 atoms): from 9 s (144 k-points, 2 steps) to 24 s (144 k-points, 9 steps) on 4 vCPUs (AMD EPYC), summing to 55 s.", "r²SCAN+rVV10 single point with band energies, 5 runs (6 atoms, 192 k-points): from 10 s (bands at 21 k-points) to 19 s (bands at 124 k-points) on 4 vCPUs (AMD EPYC), summing to 69 s.", "r²SCAN+rVV10+SOC single point with band energies (6 atoms, 72 k-points, bands at 11 k-points): 20 s on 4 vCPUs (AMD EPYC).", "Together these used 12 vCPU-minutes."]}}